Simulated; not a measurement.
{"series": "Binding of H₃SiO₄⁻, to give Ga(III) with n × silicate, at a net charge of +3 − n", "what_changes": "the number of ligands, n", "about": "These values are gathered from the members' own records, and the series may have further members that aren't given here. A pair of members is compared in the methods that have both. The methods disagree on it if two put it in opposite orders, each by more than any stated margin, and it's otherwise too close to tell if one is within that margin. Signs are counted likewise. A percentage is null where the mean size is within the margin. Agreement between methods doesn't show that they're right.", "quantities": [{"quantity": "log₁₀ K of binding, with 12 outer waters", "methods_and_checks": ["Single points in def2-TZVPD and SMD water, with any CCSD(T) in a local approximation (DLPNO) and near its basis limit, on B3LYP-D4's structures and vibrations of the lowest forms that a learned potential proposed, at 25 °C. Any CCSD(T) has ωB97M-V's outer waters. All methods share their arrangements, which scatter by about 6 kJ/mol a solute, so small differences between members may be chance. Against 553 binding constants that were measured, or follow from measured constants, ωB97M-V's values with 12 outer waters were 2.5 powers of ten off on average (50% of their mean size), with a mean error of +1.8. The other methods' average misses were: PBE0-D3(BJ) 3.3, r²SCAN-D4 2.9, CCSD(T) 2.5 (on 131). Between like-charged cases that differ only in the ion or the ligand, the 2741 changes were off by 67% of their measured mean size, and 92% of the 1754 of a power of ten or more had the right sign. Within one oxidation state, the 2708 changes were off by 67% of their measured mean size, and 92% of the 1736 of a power of ten or more had the right sign. The check of ωB97M-V, whose marks were 2 powers of ten, 50% and 85%, was missed."], "members": [{"member": "n = 1", "note": "[Ga(H₂O)₆]³⁺ + H₃SiO₄⁻ ⇌ [Ga(H₃SiO₄)(H₂O)₅]²⁺ + H₂O.", "ωB97M-V": 6.9, "PBE0-D3(BJ)": 6.5, "r²SCAN-D4": 5.6, "CCSD(T)": 7.7}, {"member": "n = 2", "note": "[Ga(H₃SiO₄)(H₂O)₅]²⁺ + H₃SiO₄⁻ ⇌ [Ga(H₃SiO₄)₂(H₂O)₄]⁺ + H₂O.", "ωB97M-V": 5.7, "PBE0-D3(BJ)": 5.0, "r²SCAN-D4": 4.2}], "agreement": {"margin": 0.5, "all methods": {"on_each_member's_sign": {"agree": 2, "disagree": 0}, "on_each_pair's_order": {"agree": 1, "disagree": 0}}, "PBE0-D3(BJ) against ωB97M-V": {"on_each_member's_sign": {"agree": 2, "disagree": 0}, "on_each_pair's_order": {"agree": 1, "disagree": 0}, "mean_difference": -0.55, "mean_absolute_difference_as_percent_of_the_mean_size": 8.7, "mean_absolute_difference_in_changes_between_members_as_percent_of_their_mean_size": 25.0}, "r²SCAN-D4 against ωB97M-V": {"on_each_member's_sign": {"agree": 2, "disagree": 0}, "on_each_pair's_order": {"agree": 1, "disagree": 0}, "mean_difference": -1.4, "mean_absolute_difference_as_percent_of_the_mean_size": 22.2, "mean_absolute_difference_in_changes_between_members_as_percent_of_their_mean_size": 16.7}}}, {"quantity": "log₁₀ K of binding, with no outer waters", "methods_and_checks": ["Single points in def2-TZVPD and SMD water, with any CCSD(T) in a local approximation (DLPNO) and near its basis limit, on B3LYP-D4's structures and vibrations of the lowest forms that a learned potential proposed, at 25 °C. Each species' form was chosen by ωB97M-V, allowing for outer waters, and so needn't be its lowest without them, or in another method. Against 553 binding constants that were measured, or follow from measured constants, ωB97M-V's values with no outer waters were 9.3 powers of ten off on average (185% of their mean size), with a mean error of +9.3. The other methods' average misses were: PBE0-D3(BJ) 10.0, r²SCAN-D4 10.1, LC-ωPBE-D3(BJ) 10.4, CCSD(T) 9.1 (on 188). Between like-charged cases that differ only in the ion or the ligand, the 2741 changes were off by 121% of their measured mean size, and 93% of the 1754 of a power of ten or more had the right sign. Within one oxidation state, the 2708 changes were off by 120% of their measured mean size, and 93% of the 1736 of a power of ten or more had the right sign. The check of ωB97M-V, whose marks were 2 powers of ten, 50% and 85%, was missed."], "members": [{"member": "n = 1", "note": "[Ga(H₂O)₆]³⁺ + H₃SiO₄⁻ ⇌ [Ga(H₃SiO₄)(H₂O)₅]²⁺ + H₂O.", "ωB97M-V": 19.6, "PBE0-D3(BJ)": 20.4, "r²SCAN-D4": 20.3, "LC-ωPBE-D3(BJ)": 20.0, "CCSD(T)": 20.5}, {"member": "n = 2", "note": "[Ga(H₃SiO₄)(H₂O)₅]²⁺ + H₃SiO₄⁻ ⇌ [Ga(H₃SiO₄)₂(H₂O)₄]⁺ + H₂O.", "ωB97M-V": 16.7, "PBE0-D3(BJ)": 17.2, "r²SCAN-D4": 17.2, "LC-ωPBE-D3(BJ)": 17.0}], "agreement": {"margin": 0.5, "all methods": {"on_each_member's_sign": {"agree": 2, "disagree": 0}, "on_each_pair's_order": {"agree": 1, "disagree": 0}}, "PBE0-D3(BJ) against ωB97M-V": {"on_each_member's_sign": {"agree": 2, "disagree": 0}, "on_each_pair's_order": {"agree": 1, "disagree": 0}, "mean_difference": 0.65, "mean_absolute_difference_as_percent_of_the_mean_size": 3.6, "mean_absolute_difference_in_changes_between_members_as_percent_of_their_mean_size": 10.3}, "r²SCAN-D4 against ωB97M-V": {"on_each_member's_sign": {"agree": 2, "disagree": 0}, "on_each_pair's_order": {"agree": 1, "disagree": 0}, "mean_difference": 0.6, "mean_absolute_difference_as_percent_of_the_mean_size": 3.3, "mean_absolute_difference_in_changes_between_members_as_percent_of_their_mean_size": 6.9}, "LC-ωPBE-D3(BJ) against ωB97M-V": {"on_each_member's_sign": {"agree": 2, "disagree": 0}, "on_each_pair's_order": {"agree": 1, "disagree": 0}, "mean_difference": 0.35, "mean_absolute_difference_as_percent_of_the_mean_size": 1.9, "mean_absolute_difference_in_changes_between_members_as_percent_of_their_mean_size": 3.4}}}, {"quantity": "the product's shortest bond from the centre to that ligand, in Å", "methods_and_checks": ["B3LYP-D4 in C-PCM water, with no outer waters. Each species' form was chosen by ωB97M-V, allowing for outer waters, and so needn't be its lowest without them, or in another method."], "members": [{"member": "n = 1", "note": "In [Ga(H₃SiO₄)(H₂O)₅]²⁺.", "B3LYP-D4": 1.868}, {"member": "n = 2", "note": "In [Ga(H₃SiO₄)₂(H₂O)₄]⁺.", "B3LYP-D4": 1.882}]}]}